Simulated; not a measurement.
{"formula": "C9H9Br2CuN2", "space_group": "C2/m", "property": "relaxed structure and formation energy", "method": {"name": "r²SCAN+rVV10", "program": "dft", "known_error": "On molecular and organic crystals with hydrogen in our tests, none with a Hubbard U, it put 14 formation energies 0.1 eV per atom below their measured enthalpies, and made volumes 5% too small, on average. Its competing phases and elements may have used any of our builds. Put on one zero, their energies agreed within 0.13 meV per atom in nine of ten, but about one magnetic run in fifty ended in another state."}, "notes": ["The hull is built from a list of measured and predicted phases of these elements, in the same method. Most of those were relaxed by a learned potential and then loosely by DFT, which in a few left the potential's cell as it was.", "In our tests the cohesive energies of 22 transition metals missed by 0.4 eV per atom on average, and a compound carries its elements' errors in proportion.", "The formation energy leaves out zero-point energy, which matters with so much hydrogen.", "An organic compound can lie far above the hull and still keep, since its bonds change only over high barriers.", "The groups are judged by their atoms' distances, and leave out bonds to metals.", "A label such as N1 counts that element's sites, in the structure's order.", "The formation energy is relative to N₂ molecules, H₂ molecules, fcc Cu, graphite and solid Br₂.", "Our list of phases has no other structure of this formula, so none was compared.", "r²SCAN binds monovalent Cu in halides too weakly against divalent Cu and the metal, by 0.3 to 0.5 eV for each Cu atom in our tests against measurement. So it makes the real CuCl, CuBr and CuI unstable, and halides with less Cu too stable.", "r²SCAN+rVV10 puts Cu's and Ag's filled d levels too high, so such a compound's gap is typically 0.6 to 1.1 eV too narrow, and can close."], "caution": "Some of these results are doubtful; see the notes after them.", "structure": {"cell": {"a": 15.306, "b": 6.165, "c": 10.927, "beta": 97.45}, "sites": [["N", "4i", 0.1091, 0, 0.5449], ["N", "4i", 0.2101, 0, 0.775], ["H", "4i", 0.0015, 0, 0.6405], ["H", "4i", 0.0926, 0, 0.8491], ["H", "4i", 0.1973, 0, 0.3585], ["H", "4i", 0.2167, 0, 0.9664], ["H", "4i", 0.3612, 0, 0.3711], ["H", "4i", 0.386, 0, 0.7662], ["H", "4i", 0.4531, 0, 0.5765], ["H", "8j", 0.1965, 0.3558, 0.0934], ["Cu", "4g", 0, 0.288, 0], ["C", "4i", 0.0729, 0, 0.6476], ["C", "4i", 0.1228, 0, 0.7649], ["C", "4i", 0.1984, 0, 0.5546], ["C", "4i", 0.2394, 0, 0.4465], ["C", "4i", 0.2523, 0, 0.671], ["C", "4i", 0.2618, 0, 0.8973], ["C", "4i", 0.3297, 0, 0.4547], ["C", "4i", 0.3443, 0, 0.6783], ["C", "4i", 0.3818, 0, 0.5704], ["Br", "4i", 0.0921, 0, 0.121], ["Br", "4i", 0.4252, 0, 0.1441]], "relaxed_in": "r²SCAN+rVV10", "before_relaxation": {"source": "a measured one from the Crystallography Open Database", "space_group": "C2/m", "cell": {"a": 15.373, "b": 6.41, "c": 10.965, "beta": 96.69}, "sites": [["N", "4i", 0.1083, 0, 0.5466], ["N", "4i", 0.21, 0, 0.7716], ["H", "4i", 0.0134, 0, 0.6464], ["H", "4i", 0.0965, 0, 0.8357], ["H", "4i", 0.2028, 0, 0.3681], ["H", "4i", 0.232, 0, 0.942], ["H", "4i", 0.3527, 0, 0.3766], ["H", "4i", 0.3783, 0, 0.7459], ["H", "4i", 0.439, 0, 0.5647], ["H", "8j", 0.196, 0.359, 0.096], ["Cu", "4g", 0, 0.2664, 0], ["C", "4i", 0.0741, 0, 0.6494], ["C", "4i", 0.124, 0, 0.7645], ["C", "4i", 0.1979, 0, 0.5528], ["C", "4i", 0.2373, 0, 0.4436], ["C", "4i", 0.2516, 0, 0.6666], ["C", "4i", 0.2633, 0, 0.893], ["C", "4i", 0.3264, 0, 0.4487], ["C", "4i", 0.3428, 0, 0.6711], ["C", "4i", 0.3783, 0, 0.5629], ["Br", "4i", 0.0954, 0, 0.1231], ["Br", "4i", 0.4281, 0, 0.14]]}}, "values": {"formation_energy_eV_per_atom": -0.08, "energy_above_hull_meV_per_atom": 247, "cohesive_energy_eV_per_atom": 4.74, "band_gap_eV": 0.34, "gap_is_direct": false, "least_direct_gap_eV": 0.39, "density_g_per_cm3": 2.39, "volume_Å3_per_atom": 11.11, "magnetic_order": "none", "covalent_groups_of_non_metals_per_formula_unit": {"C9H9N2": 1}, "dimensions_of_bonding": 1, "is_polar": false, "nearest_neighbours_Å": {"H–C": 1.08, "N–C": 1.31, "Cu–Br": 2.44}, "neighbours": {"N1": "2 C at 1.31 and 1.36 Å (118° apart)", "N2": "3 C (1 at 1.33, 1 at 1.38 and 1 at 1.46 Å)", "H1, H2, H3, H4, H5, H6, H7 and H8": "1 C at 1.08 to 1.09 Å", "Cu": "4 Br (2 at 2.44 and 2 at 2.53 Å) and 1 Cu at 2.61 Å [CuBr₄ tetrahedron, angles 91 to 116°]", "C1 and C2": "1 H at 1.08 Å, 1 N at 1.31 to 1.33 Å and 1 C at 1.40 Å (N–C–C 120 to 123°)", "C3 and C5": "1 N at 1.36 to 1.38 Å and 2 C at 1.40 to 1.42 Å", "C4, C7, C8 and C9": "1 H at 1.08 to 1.09 Å and 2 C at 1.37 to 1.41 Å (C–C–C 119 to 121°)", "C6": "3 H at 1.09 Å and 1 N at 1.46 Å", "Br1 and Br2": "2 Cu at 2.44 to 2.53 Å (65 to 89° apart)"}, "lowest_mixture_of_other_formulas": [{"formula": "NH4Br", "space_group": "P-43m", "share_of_atoms": 0.522, "formation_energy_eV_per_atom": -0.6, "structure_is_from": "the Materials Project"}, {"formula": "C", "share_of_atoms": 0.38}, {"formula": "CH4", "space_group": "I-43m", "share_of_atoms": 0.054, "formation_energy_eV_per_atom": -0.258, "structure_is_from": "the Materials Project"}, {"formula": "Cu", "share_of_atoms": 0.043}], "energy_above_that_mixture_meV_per_atom": 247}, "measured": ["Measured at 293 K: a = 15.373 Å, b = 6.410 Å, c = 10.965 Å and β = 96.69° (Leblanc et al., Chemical communications (Cambridge, England), 2015; COD 7117581). The relaxed volume is 4.7% smaller. In the measured cell, the relaxed fractional coordinates put every atom but H within 0.14 Å of its measured place, and every H within 0.38 Å. A measured place of H is often rough, above all where it was found with X-rays, which hardly see H and put it too near the atom that it is bonded to. One Cu atom's nearest Cu in the measured crystal lies at 2.99 Å, and in the relaxed one those two lie 2.61 Å apart. Either the calculation or the measurement may be at fault, since published coordinates are often much less sure than the cell.", "Measured: volume 11.66 Å³/atom (293 K, diffraction)."], "notes_on_the_results": {"notes": ["DFT reaches this structure both by itself and after a learned potential has taken the relaxation's first steps. No distortion of lower symmetry was looked for, except any that an order of spins or orbitals brings, so the crystal may be unstable against one.", "With a gap as narrow as this crystal's, r²SCAN+rVV10 can put the wrong valley lowest, as it does in Ge.", "Through its 4 Br, Cu shares edges with 2 Cu. That count leaves out N and C.", "The strongest bonds, judged by their lengths, form chains and separate C₉H₉N₂ groups, and the shortest contact between those is H–H at 2.34 Å. That joins two of one kind of part, and not parts of different kinds. Between atoms other than H it is C–C at 3.11 Å.", "No lower state came from starting with parallel or opposed spins. The first, coarse run had moments, which died in the relaxation.", "The band gap is indirect, from the zone-boundary point k = (0.5, 0.5, 0) to a point near k = (0.38, 0.02, 0.16). The least direct gap lies at a point near k = (0.52, 0.01, 0.16). Here k is in the reciprocal axes of the conventional cell."]}, "run_times": {"relaxation_and_ground_state": ["The learned potential PET-MAD, first guess at the structure, which DFT may not use (46 atoms): 27 s on 4 vCPUs (AMD EPYC).", "r²SCAN+rVV10 single point, 7 runs (46 atoms): from 6 s (24 k-points, light settings) to 19 s (24 k-points, spin-polarised) on 16 vCPUs (AMD EPYC), summing to 1.7 min.", "r²SCAN+rVV10 relaxation, 5 runs (46 atoms): from 13 s (24 k-points, 4 steps) to 89 s (72 k-points, spin-polarised, 12 steps) on 16 vCPUs (AMD EPYC), summing to 3.8 min.", "r²SCAN+rVV10 single point with band energies, 3 runs (46 atoms, 50 k-points): from 20 s (bands at 58 k-points) to 25 s (bands at 34 k-points) on 16 vCPUs (AMD EPYC), summing to 69 s.", "Together these used 1.8 vCPU-hours."]}}